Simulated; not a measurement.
{"title": "NF₃ breaking its N–F bond, on bare θ-TaN(0001), ending in Ta", "sort": "an etchant's dissociation", "process": "chemical etching, by neutral molecules or atoms in a vacuum, with no ions, light or solvent", "equation": "the surface + NF₃(g) → 2 F (each on 3 Ta) + NF (on 3 Ta)", "notation": "A star marks an atom that is bound to the rest of the solid, a dot a dangling bond, and (g) one molecule or atom in the gas.", "surface": "bare θ-TaN(0001), ending in Ta.", "molecules": ["NF₃, nitrogen trifluoride"], "series": [{"series": "A molecule breaks one of its bonds on a bare surface (the surface: bare θ-TaN(0001), ending in Ta)", "what_changes": "the etchant", "here": "NF₃"}, {"series": "A molecule breaks one of its bonds on a bare surface (the etchant: NF₃)", "what_changes": "the surface and its site", "here": "bare θ-TaN(0001), ending in Ta"}], "method": {"slab": "The slab was cut from the bulk crystal, with 7 atomic layers, and Ta outermost on both sides. The lowest 3 are held at the bulk's places. For this record DFT relaxed all but the 36 held atoms of the slab's 84 (Ta₄₈N₃₆), in a periodic cell of 10.15 by 10.15 Å at 120° (0.89 nm²) that is 27.5 Å high.", "dft": "Plane-wave PAW DFT, with a cutoff of 570 eV (around which the plane waves fade out), a 3×3 mesh of k-points shifted from Γ by 0.5 and 0.5 of a step, Gaussian smearing of 0.2 eV and a dipole correction. Each gas is one molecule in a box, at the same cutoff. Structures were converged on r²SCAN+rVV10's own forces, to 0.03 eV/Å unless a doubt says otherwise, by our optimiser, in which a learned potential only chooses the next point. Each energy is then a single point with a search for lower electronic states, magnetic ones included. The values in rev-vdW-DF2 and RPBE are such single points on r²SCAN+rVV10's structures, and not those methods' own minima or saddles. RPBE has no dispersion term, so can put a state that dispersion binds, as it does a large adsorbed molecule, far too high.", "search": "Paths were searched with the potential PET-MAD (PET-MAD-S 1.6, learned from r²SCAN without spin), with D3(BJ) added. From 2 choices of reacting atoms it relaxed 80 poses with the bonds half made, tried to climb from 6 of them to saddles, and drove the bonds from 10 other starts, and found 10 paths, repeats included. The choices were of these sorts: with only F drawn to Ta; with F drawn to Ta and N to Ta. One of the lowest paths was then tried in DFT. Each saddle has a negative curvature in DFT, and was followed down on both sides. A lower path, or another reaction altogether, may exist. Any barrier between the gas and the path's start wasn't searched for in DFT. Beside those counts, a second search from 22 new starts, with another learned potential, offered DFT no further path. The lowest product was sought from poses of the whole gas, and then by 1078 relaxations in another learned potential, with the fragments set down at random sites or as in like cases' products. DFT relaxed 4 of the forms that those searches gave. The times that are listed leave out those searches' runs on the potentials.", "zero_point_terms": "They are harmonic, from the vibrations of 11 atoms at and around the reacting bonds, with all the others held.", "warnings": "The optimiser's points go through the program's interface for dynamics, which can warn of a trajectory's energy whenever the search jumps to an unrelated structure. A real change of electronic state at a given structure shows against its single point, and is then listed as a doubt."}, "known_errors": ["This sort of step hasn't been checked against measurements. Where 17 saddles from the same search were set against experiments, mostly for small molecules on silicon and metals, r²SCAN+rVV10's energy from the gas was off by 0.38 eV on average (70% of their mean size), and too low in 16. In a related check of 14 measured bonds of H, O, Cl and I atoms to metals, r²SCAN+rVV10 overbound by a mean 12% (28% in the four with a halogen), where RPBE erred by 5%.", "In a random 44 steps with a whole barrier, a harder search from another seed moved that by a mean 0.04 eV (3%), and lowered no highest saddle by over 0.05 eV, but in two it found only a barrier 0.3 or 0.5 eV (5 or 48%) higher. Of eight with a partial or stray path, it lowered one by 1.05 eV (75% of those barriers' mean). Of 11 with no barrier, it gave a saddle in one. ", "Energies are electronic ones, extrapolated to no smearing, with no zero-point, thermal or entropy terms and no spin–orbit coupling. They hold for this slab and coverage, and the slab's size wasn't varied for this case."], "doubts": ["Some of these results are doubtful; see the notes after them."], "reacting_bonds": {"mechanism_searched": "One N–F bond parts. The halves were drawn towards open atoms of the surface, but are free to end anywhere, or to part further.", "site_and_mechanism": "with F drawn to Ta and N to Ta", "bonds_to_break": ["F86–N85"], "pairs_that_the_search_drew_together": ["Ta73–F86", "Ta74–N85"]}, "outcome": "One saddle was found on the path. A separate search gave no usable product with just one of the gas's bonds parted.", "values": [{"quantity": "barrier", "definition": "The energy of the saddle less that of the path's start.", "eV": {"r²SCAN+rVV10": 0.03, "rev-vdW-DF2": -0.02, "RPBE": 0.01}, "agreement": "The slab's 2 methods with dispersion lie on both sides of zero, and span 0.05 eV.", "zero_point_term_to_add_eV": {"r²SCAN+rVV10": -0.04}}, {"quantity": "saddle's energy from the gas", "definition": "The energy of the saddle less that of the reactants apart. It's negative where the saddle lies below the gas's level.", "eV": {"r²SCAN+rVV10": -0.52, "rev-vdW-DF2": -0.41, "RPBE": 0.2}, "agreement": "The slab's 2 methods with dispersion agree on the sign, and span 0.11 eV, or 21% of r²SCAN+rVV10's value. RPBE, without dispersion, has the opposite sign to r²SCAN+rVV10.", "zero_point_term_to_add_eV": {"r²SCAN+rVV10": -0.04}}, {"quantity": "reverse barrier", "definition": "The energy of the saddle less that of the path's end.", "eV": {"r²SCAN+rVV10": 11.71, "rev-vdW-DF2": 10.85, "RPBE": 10.08}, "agreement": "The slab's 2 methods with dispersion span 0.86 eV, or 7% of r²SCAN+rVV10's value.", "zero_point_term_to_add_eV": {"r²SCAN+rVV10": -0.04}}, {"quantity": "largest rise", "definition": "Each method's own largest rise from one state to a later one, between the reactants and the products, among the states that it calculated. In r²SCAN+rVV10 it's from the path's start to the saddle.", "eV": {"r²SCAN+rVV10": 0.03, "rev-vdW-DF2": 0.0, "RPBE": 0.2}, "agreement": "The slab's 2 methods with dispersion span 0.03 eV.", "zero_point_term_to_add_eV": {"r²SCAN+rVV10": -0.04}}, {"quantity": "adsorption energy", "definition": "The energy of the path's start less that of the reactants apart. It's negative where the gas binds, before it reacts. Only places near the reacting sites were searched.", "eV": {"r²SCAN+rVV10": -0.55, "rev-vdW-DF2": -0.39, "RPBE": 0.19}, "agreement": "The slab's 2 methods with dispersion agree on the sign, and span 0.16 eV, or 29% of r²SCAN+rVV10's value. RPBE, without dispersion, has the opposite sign to r²SCAN+rVV10.", "zero_point_term_to_add_eV": {"r²SCAN+rVV10": -0.01}}, {"quantity": "reaction energy", "definition": "The energy of the path's end less that of the reactants apart. It's negative where the step releases energy. The product is the minimum in which this path ends, and may not be the lowest.", "eV": {"r²SCAN+rVV10": -12.23, "rev-vdW-DF2": -11.25, "RPBE": -9.88}, "agreement": "The slab's 2 methods with dispersion agree on the sign, and span 0.98 eV, or 8% of r²SCAN+rVV10's value. RPBE, without dispersion, has the same sign as r²SCAN+rVV10.", "zero_point_term_to_add_eV": {"r²SCAN+rVV10": 0.0}}], "rate_constants": {"about": "log₁₀ of rates in s⁻¹ over one saddle at one site, by harmonic transition-state theory. Each takes its method's energies, and r²SCAN+rVV10's quantum vibrations of the atoms that the zero-point terms cover, with those under 50 cm⁻¹ raised to that. The spread is that of the methods with dispersion. It isn't the whole error, since tunnelling, other paths, anharmonic motion and the other atoms' entropy are left out. None is given where a barrier is too low for the theory, or from a molecule that the method binds by under 3kT. They haven't been checked against measurements, and aren't rates of growth or etching.", "tables": [{"of": "Backwards from the path's end over the saddle.", "rates": [{"celsius": 25, "log10_per_second": {"r²SCAN+rVV10": -183.1, "rev-vdW-DF2": -168.5, "RPBE": -155.5}, "spread_in_decades": 14.6}, {"celsius": 250, "log10_per_second": {"r²SCAN+rVV10": -98.0, "rev-vdW-DF2": -89.7, "RPBE": -82.3}, "spread_in_decades": 8.3}, {"celsius": 600, "log10_per_second": {"r²SCAN+rVV10": -52.8, "rev-vdW-DF2": -47.8, "RPBE": -43.4}, "spread_in_decades": 5.0}]}]}, "notes": ["A separate search over sites and conformers found no product of this equation alone that lies more than 0.05 eV below this path's.", "In the potential, 10 of the 10 paths that were found reached the product with no saddle.", "In rev-vdW-DF2 the atoms' moments differ much from r²SCAN+rVV10's in the path's start.", "In RPBE the atoms' moments differ much from r²SCAN+rVV10's in the path's start."], "states": {"about": "All of these are r²SCAN+rVV10's, unless a key names another method. An atom's number is its place in the cell, and a bonded neighbour is any atom within about 1.3 times the sum of the covalent radii, which at a saddle can be a mere contact. Energies count from the surface before the step, with any arriving gas far away. An imaginary wavenumber is from DFT's curvature along a direction that the optimiser's model gave, so its size is a lower limit. Atoms' moments are Hirshfeld's. Where a molecule has no bound empty level, its LUMO is a state of its box. A d band's centre is taken from 10 eV below the Fermi level to 5 eV above. The dipole is the whole cell's, and is positive where its positive end is on top.", "in_order": [{"state": "the surface before the step", "is": "a minimum", "bonded_neighbours_Å": {"Ta73": "N61 2.24, N70 2.24, N72 2.24", "Ta74": "N71 2.24, N61 2.24, N62 2.24"}, "bader_charges_e": {"Ta73": 0.79, "Ta74": 0.79}, "work_function_eV": 5.23, "d_band_centres_from_the_fermi_level_eV": {"Ta73": 0.51, "Ta74": 0.51}, "dipole_e_Å": 0.01}, {"state": "the arriving gas", "is": "a molecule of NF₃", "lengths_Å": {"F86–N85": 1.38}, "bonded_neighbours_Å": {"N85": "F87 1.38, F88 1.38, F86 1.38", "F86": "N85 1.38"}, "bader_charges_e": {"N85": 0.88, "F86": -0.29}, "homo_lumo_gap_eV": {"r²SCAN+rVV10": 8.08}}, {"state": "the path's start", "is": "a minimum", "energy_eV": -0.55, "lengths_Å": {"F86–N85": 1.4, "Ta73–F86": 3.55, "Ta74–N85": 2.33}, "bonded_neighbours_Å": {"Ta73": "N72 2.22, N61 2.24, N70 2.24", "Ta74": "N61 2.27, N71 2.27, N62 2.27, N85 2.33", "N85": "F87 1.39, F88 1.40, F86 1.40, Ta74 2.33", "F86": "N85 1.40"}, "bader_charges_e": {"Ta73": 0.82, "Ta74": 0.88, "N85": 0.66, "F86": -0.29, "sum over the atoms from the gas": -0.22}, "moments_muB": {"cell": 3.39, "Ta73": 0.18, "Ta74": 0.08, "N85": 0.01, "F86": 0.01}, "work_function_eV": 4.95, "dipole_e_Å": 0.14}, {"state": "the saddle", "is": "a saddle", "energy_eV": -0.52, "lengths_Å": {"F86–N85": 1.51, "Ta73–F86": 3.3, "Ta74–N85": 2.24}, "imaginary_wavenumber_per_cm": 355, "bonded_neighbours_Å": {"Ta73": "N72 2.22, N61 2.25, N70 2.25", "Ta74": "N85 2.24, N62 2.26, N71 2.26, N61 2.26", "N85": "F87 1.38, F88 1.38, F86 1.51, Ta74 2.24", "F86": "N85 1.51"}, "bader_charges_e": {"Ta73": 0.84, "Ta74": 0.91, "N85": 0.57, "F86": -0.35, "sum over the atoms from the gas": -0.35}, "work_function_eV": 5.1, "dipole_e_Å": 0.07}, {"state": "the path's end", "is": "a minimum", "energy_eV": -12.23, "lengths_Å": {"F86–N85": 2.93, "Ta73–F86": 2.17, "Ta74–N85": 2.04}, "bonded_neighbours_Å": {"Ta73": "F86 2.17, N72 2.19, N61 2.22, N70 2.26", "Ta74": "N85 2.04, N62 2.25, N61 2.25, N71 2.30", "N85": "F87 1.44, Ta74 2.04, Ta83 2.13, Ta75 2.13", "F86": "Ta73 2.17, Ta83 2.20, Ta82 2.20"}, "bader_charges_e": {"Ta73": 1.07, "Ta74": 1.08, "N85": -0.86, "F86": -0.77, "sum over the atoms from the gas": -2.74}, "work_function_eV": 5.23, "dipole_e_Å": 0.0, "other_bonds_since_the_reactants": "Ta75–N85, Ta75–F88, Ta76–F88, Ta78–F88, Ta82–F86, Ta83–N85 and Ta83–F86 formed, and N85–F88 parted"}]}, "structures": {"about": "Positions in Å of the reacting groups and the atoms that hold them, with the vacuum along +z. The minima and saddles are r²SCAN+rVV10's. The slab is periodic in its plane, so two bonded atoms may be printed a cell apart.", "the path's start": "N61 -1.69 5.86 13.19; N62 -1.69 8.79 13.19; N70 -4.23 4.39 13.18; N71 -4.23 7.32 13.19; N72 -1.69 2.93 13.17; Ta73 -2.53 4.38 14.64; Ta74 -2.54 7.32 14.70; Ta75 -5.09 8.79 14.64; Ta76 0.00 2.93 14.64; Ta78 -2.53 10.27 14.64; Ta82 -5.08 2.93 14.64; Ta83 -5.09 5.86 14.64; N85 -2.55 7.32 17.03; F86 -3.04 6.18 17.66; F87 -1.33 7.46 17.68; F88 -3.30 8.31 17.66", "the saddle": "N61 -1.69 5.86 13.19; N62 -1.69 8.79 13.19; N70 -4.23 4.39 13.18; N71 -4.23 7.33 13.19; N72 -1.70 2.93 13.18; Ta73 -2.53 4.37 14.65; Ta74 -2.54 7.32 14.69; Ta75 -5.10 8.80 14.64; Ta76 0.00 2.94 14.64; Ta78 -2.54 10.27 14.64; Ta82 -5.08 2.92 14.64; Ta83 -5.10 5.86 14.65; N85 -2.63 7.19 16.92; F86 -3.35 5.96 17.42; F87 -1.47 7.07 17.67; F88 -3.32 8.14 17.66", "the path's end": "N61 -1.67 5.85 13.18; N62 -1.68 8.80 13.18; N70 -4.23 4.39 13.21; N71 -4.25 7.32 13.20; N72 -1.68 2.94 13.19; Ta73 -2.48 4.37 14.64; Ta74 -2.49 7.32 14.67; Ta75 -5.11 8.76 14.66; Ta76 -0.02 2.95 14.64; Ta78 -2.48 10.27 14.64; Ta82 -5.09 2.91 14.64; Ta83 -5.11 5.89 14.66; N85 -4.13 7.32 15.89; F86 -4.18 4.40 15.99; F87 -4.28 7.33 17.32; F88 -4.18 10.25 15.99"}, "notes_on_the_results": {"doubts": ["θ-TaN has the structure of WC, and isn't the usual hexagonal phase, ε. Barrier films are mostly cubic or amorphous.", "By the path's end, N85–F88 parted too. The search didn't ask for that, and the energies include it.", "The program warned of the electronic state or energy of the surface before the step (unconfirmed nonmagnetic state)."]}, "run_times": ["search for the step's paths with the learned potential PET-MAD and D3(BJ) (88 atoms): 942 s on 16 vCPUs (AMD EPYC).", "starts for a second search with the learned potential PET-MAD and D3(BJ) (88 atoms): 340 s on 8 vCPUs (AMD EPYC).", "searches for saddles and their ends with a learned potential, and not DFT (88 atoms): 183 s on one shared H100.", "r²SCAN+rVV10 relaxation, with the learned potential PET-MAD choosing the steps, 6 runs (84 to 88 atoms): 265 to 2,819 s each on 16 vCPUs (AMD EPYC, AMD EPYC 9755, Intel Xeon 6975P-C).", "r²SCAN+rVV10 single point, with a search for lower electronic states, 9 runs (84 to 88 atoms): 4,198 to 11,472 s each on 16 vCPUs (AMD EPYC, AMD EPYC 9755, Intel Xeon, Intel Xeon 6975P-C).", "r²SCAN+rVV10 relaxation of a molecule in the DFT code, with the learned potential PET-MAD choosing the steps (4 atoms): 17 s on 8 vCPUs (AMD EPYC).", "r²SCAN+rVV10 single point of a molecule in the DFT code, with a search for lower electronic states (4 atoms): 14 s on 8 vCPUs (AMD EPYC).", "r²SCAN+rVV10 search for saddles and their ends in the DFT code, with the learned potential PET-MAD choosing the steps (88 atoms): 5,749 s on 16 vCPUs (AMD EPYC).", "rev-vdW-DF2 single point of a molecule in the DFT code, with a search for lower electronic states (4 atoms): 11 s on 8 vCPUs (AMD EPYC).", "RPBE single point of a molecule in the DFT code, with a search for lower electronic states (4 atoms): 6 s on 8 vCPUs (AMD EPYC).", "rev-vdW-DF2 single point, with a search for lower electronic states (84 atoms): 975 s on 16 vCPUs (Intel Xeon).", "RPBE single point, with a search for lower electronic states (84 atoms): 469 s on 16 vCPUs (AMD EPYC).", "rev-vdW-DF2 single points on 3 structures in the DFT code, with a search for lower electronic states (88 atoms): 1,566 s on 16 vCPUs (AMD EPYC).", "RPBE single points on 3 structures in the DFT code, with a search for lower electronic states (88 atoms): 1,555 s on 16 vCPUs (AMD EPYC).", "r²SCAN+rVV10 force constants by finite differences in the DFT code, 4 runs (84 to 88 atoms): 2,655 to 4,566 s each on 16 vCPUs (AMD EPYC, Intel Xeon).", "r²SCAN+rVV10 force constants by finite differences in the DFT code (4 atoms): 47 s on 8 vCPUs (AMD EPYC)."]}